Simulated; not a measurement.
{"formula": "Nb2CrRu", "space_group": "Fm-3m", "property": "Bader charges", "method": {"name": "r²SCAN, with Bader's analysis of the density", "program": "our DFT code", "known_error": "In our tests on over 100 crystals, our DFT code's and VASP's mean charges of an element differed by 0.01 e in the median, and by about 0.3 e at most, in perchlorates, where our DFT code's match a calculation with all the electrons."}, "notes": ["A Bader charge is not an oxidation state: in a salt it's usually smaller, and in an alloy it also counts how the atoms share the space.", "Our own script averages the atoms' charges, and gives any maximum of the density on a bond between two like atoms of a non-metal or metalloid to those atoms.", "Electrons between the atoms, as in an electride, count as an atom's unless the density has a maximum there.", "The remaining notes are on the crystal's structure and ground state.", "r²SCAN puts the magnetic metals Cr, Fe and Co too low in energy beside many of their compounds, so one that has been made can seem unstable, most of all where that element is among its competing phases."], "values": {"mean_charges_e": {"Nb": 0.86, "Cr": -0.16, "Ru": -1.55}, "mean_basin_volumes_Å3": {"Nb": 14.1, "Cr": 13.3, "Ru": 19.5}}, "structure": {"cell": {"a": 6.249}, "sites": [["Nb", "8c", 0.25, 0.25, 0.25], ["Cr", "4a", 0, 0, 0], ["Ru", "4b", 0.5, 0.5, 0.5]], "relaxed_in": "r²SCAN", "starting_structure": "a calculated one from the Alexandria database"}, "ground_state": {"method": "r²SCAN", "program": "our DFT code", "energy_above_hull_meV_per_atom": 71, "magnetic_order": "none"}, "run_times": {"this_property": ["Our DFT code, r²SCAN single point with Bader charges (4 atoms, 15×15×15 k-mesh): 11 s on 4 vCPUs (AMD EPYC)."]}}